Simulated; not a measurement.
{"formula": "Ca3Ru2O7", "space_group": "Cmc2_1", "property": "barrier to an atom's migration", "of": {"atom": "O", "mechanism": "vacancy", "path": "the easiest that leads in all three directions"}, "method": {"name": "r²SCAN in a supercell, on paths from nudged elastic bands in the learned potential PET-OMat", "program": "The DFT code, with UPET 0.3.1 and ASE 3.30 for the paths"}, "notes": ["The barrier is the least energy, above the lowest form of one isolated vacancy, at which the hops that were found join into one network in three directions. The energy to make the vacancy, its binding to other defects, and zero-point motion are left out.", "The supercell has 96 atoms and repeats every 7.7 Å, with the crystal's lattice held. The vacancy is neutral, since the crystal comes out as a metal. If the real one has a gap, its vacancy may be charged, and have another barrier.", "The potential's own figures and the size corrections come from structures that the learned potential PET-OMat relaxed and DFT didn't. The potential was trained on PBE.", "Each energy has its own size correction, for the strain between the defect and its periodic copies, which the potential finds in a cell of 288 atoms.", "An element's sites are numbered in the order in which the structure lists them.", "The search follows a limited number of forms and hops, and can miss a lower path.", "Fixed settings of the search for hops, unless a run says otherwise: BFGS relaxes the defect's forms to 0.015 eV/Å or for 150 steps, whichever comes first. Each hop is first relaxed halfway along, in up to 5 of the roomiest ways past the atoms in between. Only hops that may bear on a barrier, and a few more, get a band, by one of those ways. Another way gets one only if its middle lies below that band's top, so a lower way can be missed. A band starts with 5 to 9 images between its ends, and has springs of 1 eV/Å² and the improved tangent. FIRE moves it to 0.3 eV/Å or for 25 steps, and then, with its top image climbing and looser limits for the others, to 0.04 eV/Å or for 80 steps. A band that passes a resting place is split there. A top image that hasn't settled is then moved on its own, by BFGS. A hop is given up if its ends relax to other places, if over 0.12 eV/Å is left on its top image, or if an atom jumps over 2.2 Å between images. In a larger cell BFGS relaxes each form and saddle to 0.01 eV/Å or for 110 steps, with a saddle kept from moving along its band. Any band still running 120 minutes into the search is stopped, and so is any relaxation at 180 minutes.", "Fixed settings of DFT's correction of a hop: it takes up to 10 quasi-Newton steps, which start from the potential's force constants and move no atom over 0.2 Å. They end once the next is predicted to change the energy by under 0.02 eV, or 0.06 after the last that is allowed, and that change is added. A saddle whose first forces reach 0.15 eV/Å (rms) is also tested by a step off it, if any step is left.", "The remaining notes are on the crystal's structure and ground state.", "Without a U, r²SCAN can turn an insulating oxide or halide with moments into a metal.", "r²SCAN can give a metal moments that are too large, or that the real one lacks, and can choose the wrong order."], "caution": "Some of these results are doubtful; see the notes after them.", "values": {"barrier_in_all_three_directions_eV": 2.14, "hops_calculated_in_DFT": [{"between": "O3 and O1", "length_Å": 2.8, "saddle_above_the_lowest_form_eV": 1.77}, {"between": "O4 and O4", "length_Å": 3.35, "direction": "in the ab plane", "saddle_above_the_lowest_form_eV": 2.14}], "neighbours_of_the_moving_atom": {"at_the_limiting_saddle": "3 Ca at 2.15 to 2.31 Å, 1 more Ca at 2.80 Å and 1 Ru at 2.98 Å", "nearest_other_atom_there": "O at 2.75 Å", "nearest_Ca_there_had_they_not_moved": "1.90 to 2.42 Å", "nearest_Ca_when_it_is_on_its_lattice_site": "3 at 2.28 to 2.38 Å"}, "size_correction_in_the_barrier_eV": 0.01, "by_the_learned_potential_alone": {"barrier_in_all_three_directions_eV": 1.84, "energies_along_the_limiting_hop_without_size_correction_eV": [0.41, 0.74, 1.46, 1.83, 1.61, 0.88, 0.42], "limiting_hop_bows_by_Å": 0.5}}, "structure": {"cell": {"a": 19.454, "b": 5.374, "c": 5.548}, "sites": [["Ca", "4a", 0, 0.2338, 0], ["Ca", "8b", 0.1884, 0.2431, 0.1151], ["Ru", "8b", 0.0988, 0.2526, 0.5595], ["O", "4a", 0, 0.338, 0.5803], ["O", "8b", 0.0806, 0.0519, 0.2602], ["O", "8b", 0.1169, 0.4504, 0.8542], ["O", "8b", 0.1987, 0.1794, 0.5382]], "relaxed_in": "r²SCAN", "starting_structure": "a calculated one from the Materials Project"}, "ground_state": {"method": "r²SCAN", "program": "dft", "energy_above_hull_meV_per_atom": 8, "magnetic_order": "ferromagnetic", "kind_of_order_is_decided_in_this_method": false}, "notes_on_the_results": {"notes": ["As the potential relaxes it, without DFT, the vacancy is lowest at O3. It is 0.26 eV higher at O1, 0.27 eV higher at O2 and 0.41 eV higher at O4.", "The path also needs 2 other kinds of hop, with lower saddles, which this calculation left to the potential.", "The supercell's net moment is 32.0 μB with the vacancy at rest, and 30.0 at the saddle. Each was started from one pattern of spins, and other states of the spins or orbitals, which weren't searched, could shift the barrier.", "On the potential's vacancy and saddle, r²SCAN found forces of 0.14 eV/Å (rms). Relaxing them in r²SCAN moved atoms by up to 0.10 Å. That took 3 steps for the vacancy and 1 step for the saddle.", "Of 39 candidate hops, the potential has a finished band for 14. With no correction for the cell's size, it has the limiting hop's top at 1.83 eV. The lowest hops that this calculation left to the potential are one from O3 to O4, of 2.74 Å, with its top at 1.03 eV; one from O3 to O4, of 2.78 Å, at 1.10 eV; one from O2 to O4, of 2.85 Å, at 1.26 eV. Those with no finished band include one from O2 to O2, of 3.14 Å along a, whose roughly relaxed middle lies at 2.45 eV.", "The easiest path, which crosses the crystal along c, takes 1.30 eV, by a calculation that rests partly on structures which only the potential relaxed.", "To the potential this lattice is squeezed, with a mean pressure of 3.9 GPa, which can shift its own values. PET-OMat takes no spins as input, and learned mostly from parallel ones.", "In the supercell the potential has 1.10 eV for the saddle that limits its own easiest path, and on the same structures, with no atom moved, a second potential, MACE-MPA-0, has 0.71 eV.", "The remaining notes are on the crystal's structure and ground state.", "Learned potentials relaxed some other structures of this formula and put them higher, and DFT didn't calculate them, so one may still be lower.", "The magnetic order is undecided, since the lowest states are too close to rank with confidence.", "The ground state leaves out spin–orbit coupling, which is strong on Ru, and can change or remove the moments, and with them the order and any gap."]}, "run_times": {"this_property": ["The learned potential PET-OMat, relaxations and nudged elastic bands for a vacancy's hops, then single points of the smaller cell in MACE-MPA-0 (95 atoms, at least 14 paths, minima and saddles relaxed again with 287 atoms): 21 min on 16 vCPUs (AMD EPYC).", "The learned potential PET-OMat, finite-difference Hessian to precondition DFT's steps, 3 runs (95 atoms): 63 to 95 s each on 4 vCPUs (AMD EPYC), summing to 3.7 min.", "r²SCAN single point, 8 runs (95 atoms, 64 k-points, spin-polarised): 9.4 to 15 min each on 16 vCPUs (AMD EPYC), summing to 95 min.", "Together these used 31 vCPU-hours."]}}